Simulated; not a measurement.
{"property": "formation energy and charge levels of a defect in a 2D semiconductor or insulator", "host": "monolayer PtSe₂ (1T)", "formula": "PtSe2", "defect": "an interstitial of Li inside the layer", "symbol": "Li_i", "series": ["Interstitials in monolayer PtSe₂, with what is put in changing", "Monolayers with Li as an interstitial, with the host changing"], "method": "Plane-wave PAW DFT in our DFT code, on a free-standing monolayer that repeats only in its plane, with no symmetry and no vibrations. r²SCAN+rVV10 made 74 rough relaxations in a cell of 36 sites at one k-point, from different sites, remade bonds, random moves and net spins, and from the lowest neutral shapes among 120 relaxations in a learned potential. The search had no starts from the learned potential PET-MAD. In 3,051 other cases its starts gave a neutral form over 0.1 eV (4% of a typical gap) below the other first starts' in 1.0%, and such a form of another defect in 2.4%. That test covered only neutral states. r²SCAN+rVV10 relaxed the lowest few at each charge in the main cell of 75 sites at Γ, and HSE06, which has no dispersion here, relaxed the lowest few of those, and each charge's shape at the next. r²SCAN+rVV10 also tried HSE06's lowest. rev-vdW-DF2 relaxed only r²SCAN+rVV10's lowest, or failing that HSE06's. Each of these three functionals has its own lattice, which is held. Forces were brought under 0.025 eV/Å. The charges from −2 to +2 were tried. The screened hybrid is a single point on HSE06's structure. It is r²SCAN with a share of exact exchange that follows the sheet's calculated screening, from 6% at short range to 100% at long range. Spin–orbit coupling is only in the values that name it, which are single points with any moment along the normal. Each listed charge's lowest state in the main cell was tested by our DFT code's search for lower electronic states. A charged cell is corrected to a lone defect by our own form of the dielectric-slab correction (after Komsa and others, Phys. Rev. X 4, 031044), with r²SCAN+rVV10's static polarisabilities and the far atoms' potentials.", "lab_check_and_known_error": "This kind missed its lab check for levels, sites and ionisation energies, and passed it for the type of doping. The levels were measured by tunnelling in Mo and W dichalcogenides on substrates, while these sheets are free, and are themselves uncertain by 0.1 to 0.35 eV. With spin–orbit shifts added, HSE06's one-electron levels missed 21 measured depths by 0.30 eV on average (14% of the gap, against a mark of 10%), mostly by being shallower, and ordered 87% of clearly different pairs rightly. Its charge transition levels missed 12 by 0.29 eV (15%), the screened hybrid's by 0.27 (14%), and both ordered only 55% rightly. HSE06 had the measured type of doping in 24 of 26 cases, and the site, shape or spin in 10 of 14, some of them measured on thicker crystals, and two hosts' ionisation energies missed by 3% on average. Before doubtful measurements were set aside those were 25 of 29, 10 of 15 and, for three hosts, 6%. No formation energy was checked against a measurement. In r²SCAN+rVV10, and mostly in Mo and W dichalcogenides, a cell about twice as large moved formation energies and levels by 0.02 eV on average (under 1% of the mean energy or gap), though a shallow carrier's can move by 0.2. In that functional VASP repeated 49 formation energies to 0.02 eV on average (0.7% of their mean size), and 99 levels to under 0.01 eV (0.3% of the gap). In 59 cases from across this kind, a search with three times the starts found an HSE06 state that was over 0.1 eV lower (4% of a typical gap) at 10 of 195 charges, by up to 0.85 eV, though at none in a Mo or W dichalcogenide.", "definitions": "A defect counts as named while its guests stay near their sites and no other atom leaves its own by most of a bond. Other defects of the same atoms, such as swaps, weren't searched in full. Charge transition levels are thermodynamic, between the lowest shapes and spins found at each charge, and include the weakly screened energy of charging a sheet in vacuum. Of the band gaps, only the screened hybrid's and G₀W₀'s have that energy too, so a level just beyond another method's edge (a negative depth) can be inside a free sheet's gap. The screened hybrid's depths can be a few tenths of an eV too large, as its gap is mostly wider than G₀W₀'s and lacks spin–orbit coupling. A substrate or a dielectric would narrow the gap, and make donors and acceptors shallower. A carrier spreads over the cell if its mean weight on the outer half of the atoms is over 60% of that on all. A charge that is only such a carrier isn't counted, and a method that doesn't hold a charge has no value for its levels. A defect that is positive at mid-gap acts as a donor, and one that is negative as an acceptor, while a neutral one may still be a deep trap. There two charges are given where a level lies within 0.1 eV, and a neutral defect's spread carrier counts as given up. The screening length is 2π times the in-plane polarisability. One-electron levels are Kohn–Sham eigenvalues above that method's valence band, aligned by the far atoms with no charge correction. They're among the ten bands on either side of the last filled one, less those that spread over the cell. Without spin or spin–orbit coupling each holds two electrons. HSE06's solid reservoirs have r²SCAN+rVV10's cells, which are scaled to its own minimum unless they hold layers, chains or molecules. In a limit that is rich in one of the host's elements, the monolayer sets the other's, and no further compound is considered. A method in which the monolayer is unstable against its elements has no such limits. Heights count from the bent sheet, and nearest atoms are in Å from the defect's middle, with z along the normal. Moments are Hirshfeld's. A small v is a vacancy.", "notes": ["HSE06 suits metals poorly, so its formation energies that rest on metallic Pt are less sure, though the levels don't rest on that. In HSE06, r²SCAN+rVV10 and rev-vdW-DF2 that metal has a cohesion of about 4.9, 6.1 and 5.9 eV an atom.", "In HSE06 and r²SCAN+rVV10 neutral Li_i is metastable, since the same atoms are lower as another defect, which is described at the end. No barrier between them was calculated, and no other neutral value is of that form.", "Li_i(-1) ended with other moments in r²SCAN+rVV10 with spin–orbit coupling than it started with.", "At the charge +2, r²SCAN+rVV10 didn't hold a further hole at the defect.", "In HSE06 the level to the charge +1 lies well inside the valence band, and isn't listed.", "In the screened hybrid the charge -2 is stable over less than 0.15 eV, which is within the method's error."], "host_values": {"lattice_constants_Å": {"HSE06": [3.692], "r²SCAN+rVV10": [3.684], "rev-vdW-DF2": [3.719]}, "bonds_in_HSE06_Å": {"Pt–Se": [2.5]}, "band_gap_eV": {"HSE06": 1.98, "screened hybrid": 2.47, "r²SCAN+rVV10": 1.57, "rev-vdW-DF2": 1.3, "r²SCAN+rVV10 with spin–orbit coupling": 1.4, "G₀W₀ from r²SCAN, on HSE06's structure": 2.35}, "valence_band_from_the_vacuum_eV": {"HSE06": -6.13, "screened hybrid": -6.44, "r²SCAN+rVV10": -5.95, "rev-vdW-DF2": -5.86, "r²SCAN+rVV10 with spin–orbit coupling": -5.75}, "static_screening_length_in_r²SCAN+rVV10_Å": 45.9, "formation_energy_eV_per_formula_unit": {"HSE06": -1.55, "r²SCAN+rVV10": -1.06, "rev-vdW-DF2": -0.88}}, "formation_energy_when_neutral_eV": {"caution": "Some of these results are doubtful; see the notes after them.", "from bcc Li": {"HSE06": 0.8, "r²SCAN+rVV10": 0.75, "rev-vdW-DF2": 0.62}, "notes_on_the_results": {"caution": ["The defect overlaps its images, so this value depends on the cell's size. In r²SCAN+rVV10 it moves by +0.12 eV from Γ to the zone's boundary. At the charge 0 the same atoms were 1.2 eV lower as another defect, in HSE06, which isn't counted."]}}, "energy_released_as_the_free_neutral_atom_joins_the_sheet_eV": {"HSE06": 0.75, "r²SCAN+rVV10": 0.87, "rev-vdW-DF2": 0.94}, "states": [{"charge": 0, "method": "HSE06", "net_spin_μB": 1, "structure": "One Pt lies 1.04 Å along the normal and 0.39 Å sideways from a site of Pt, with 4 Se at 2.39 (×2) and 2.46 (×2) Å and 1 Li at 2.65 Å. From it, that site's other neighbours are 2 Se at 3.93 Å. One Li lies 1.38 Å along the normal and 0.60 Å sideways from a site of Pt, with 3 Se at 2.41 (×2) and 2.59 Å and 1 Pt at 2.65 Å. The sheet bends by 0.2 Å across the cell.", "largest_moments_μB": ["Pt 0.32", "Se 0.25", "Se 0.16"], "Bader_charges_e": ["Pt -0.03", "Li +0.87"], "nearest_atoms": ["Pt 0.42 0.25 1.07", "Li -0.42 -0.25 -1.39", "Se 1.77 1.02 -0.82", "Se -0.17 2.52 1.47", "Se 2.10 -1.41 1.47", "Se 0.16 -2.57 -1.65", "Se -2.15 1.43 -1.65", "Se -1.70 -0.98 1.25", "Pt -1.69 -3.15 -0.07", "Pt -3.57 0.11 -0.07", "Pt 3.78 -0.03 0.18", "Pt 1.87 3.29 0.18", "Se -3.56 -2.05 -1.34", "Pt -1.85 3.37 -0.10", "Pt 1.99 -3.28 -0.10", "Se 3.75 2.17 1.48"], "next_states_found": [{"higher_by_eV": {"HSE06": 1.4}, "net_spin_μB": 1, "structure": "One Pt lies 0.94 Å from the sheet's middle plane, in a hollow, with 4 Se at 2.34 (×2), 2.43 and 3.01 Å, 1 Li at 2.56 Å and 2 Pt at 2.76 Å. One Li lies 0.52 Å along the normal and 0.67 Å sideways from a site of Pt, with 3 Se at 2.46 Å and 1 Pt at 2.56 Å. From it, that site's other neighbours are 3 Se at 3.03 and 3.59 (×2) Å."}]}, {"charge": -1, "method": "HSE06", "net_spin_μB": 2, "structure": "One Pt lies 1.20 Å along the normal and 0.45 Å sideways from a site of Pt, with 4 Se at 2.39 (×2), 2.51 and 2.63 Å and 1 Li at 2.60 Å. From it, that site's other neighbours are 2 Se at 4.02 Å. One Li lies 1.13 Å along the normal and 0.59 Å sideways from a site of Pt, with 4 Se at 2.41 (×2), 2.58 and 2.74 Å and 1 Pt at 2.60 Å. The sheet bends by 0.2 Å across the cell.", "largest_moments_μB": ["Pt 0.78", "Se 0.34", "Se 0.23", "Se 0.08", "Se 0.08"], "Bader_charges_e": ["Pt -0.08", "Li +0.86"], "charge_correction_eV": 0.75, "nearest_atoms": ["Pt 0.43 0.25 1.24", "Li -0.47 -0.27 -1.13", "Se 1.75 1.01 -0.90", "Se -1.74 -1.00 1.18", "Se -0.16 2.55 1.57", "Se 2.13 -1.41 1.56", "Se -2.15 1.40 -1.62", "Se 0.14 -2.56 -1.62", "Pt -3.63 0.08 -0.10", "Pt -1.75 -3.18 -0.10", "Pt 1.82 3.24 0.18", "Pt 3.72 -0.04 0.18", "Se -3.61 -2.08 -1.37", "Se 3.70 2.14 1.48", "Pt -1.88 3.32 -0.05", "Pt 1.94 -3.29 -0.05"], "next_states_found": [{"higher_by_eV": {"HSE06": 0.83}, "net_spin_μB": 2, "structure": "One Pt lies 1.11 Å along the normal and 1.26 Å sideways from a site of Pt, with 3 Se at 2.36 (×2) and 2.47 Å, 1 Li at 2.55 Å and 2 Pt at 2.92 Å. From it, that site's other neighbours are 3 Se at 3.56 and 4.24 (×2) Å. One Li lies 0.58 Å along the normal and 0.59 Å sideways from a site of Pt, with 4 Se at 2.44 (×2), 2.51 and 2.80 Å and 1 Pt at 2.55 Å. The sheet bends by 0.1 Å across the cell."}]}, {"charge": -2, "method": "HSE06", "net_spin_μB": 1, "structure": "One Pt lies 1.56 Å along the normal and 0.24 Å sideways from a site of Pt, with 3 Se at 2.37 (×2) and 2.42 Å and 1 Li at 2.53 Å. From it, that site's other neighbours are 3 Se at 3.68 and 3.99 (×2) Å. One Li lies 0.95 Å along the normal from a site of Pt, with 3 Se at 2.49 Å and 1 Pt at 2.53 Å.", "largest_moments_μB": ["Pt 0.41", "Se 0.17"], "Bader_charges_e": ["Pt -0.23", "Li +0.86"], "charge_correction_eV": 3.1, "nearest_atoms": ["Pt 0.12 0.07 1.54", "Li -0.12 -0.07 -0.97", "Se -0.20 2.41 1.49", "Se 1.99 -1.38 1.49", "Se -1.97 -1.14 1.35", "Se 2.00 1.16 -1.43", "Se -2.19 1.20 -1.51", "Se -0.05 -2.50 -1.51", "Pt -1.90 -3.24 -0.03", "Pt -3.76 -0.03 -0.03", "Pt 3.60 -0.08 0.03", "Pt 1.73 3.16 0.04", "Pt -1.98 3.20 -0.05", "Pt 1.78 -3.32 -0.05"]}], "the_same_neutral_atoms_as_another_defect": {"lower_by_eV": {"HSE06": 1.24, "r²SCAN+rVV10": 1.27}, "method": "HSE06", "net_spin_μB": 1, "structure": "One Li lies 1.27 Å beyond the sheet's outer plane of atoms, in line with a site of Pt along the normal, with 3 Se at 2.51 and 2.57 (×2) Å and 1 Pt at 2.63 Å."}, "run_times": ["r²SCAN+rVV10 single point in our DFT code (36 atoms): 16 s on 4 vCPUs (AMD EPYC).", "r²SCAN+rVV10 rough relaxations of the search, up to eight in turn, in our DFT code, 17 runs (37 atoms): 55 to 3,944 s each on 4 vCPUs (AMD EPYC 9755).", "relaxations with a learned potential, and not DFT (37 atoms): 5 s on one shared H100.", "r²SCAN+rVV10 single point in our DFT code, 5 runs (75 to 76 atoms): 33 to 152 s each on 16 vCPUs (AMD EPYC, AMD EPYC 9755).", "r²SCAN+rVV10 relaxation in our DFT code, 11 runs (76 atoms): 87 to 1,219 s each on 16 vCPUs (AMD EPYC 9755, Intel Xeon 6975P-C).", "HSE06 single point in our DFT code (75 atoms): 15 s on one H200.", "HSE06 relaxation in our DFT code, 18 runs (76 atoms): 12 to 40 s each on one H100.", "r²SCAN+rVV10 search for a lower electronic state in our DFT code, 4 runs (76 atoms): 326 to 415 s each on 16 vCPUs (AMD EPYC 9755, Intel Xeon 6975P-C).", "HSE06 search for a lower electronic state in our DFT code, 4 runs (76 atoms): 25 to 27 s each on one H100.", "screened hybrid single point in our DFT code (75 atoms): 23 s on one H200.", "screened hybrid single point with a search for a lower electronic state in our DFT code, 3 runs (76 atoms): 87 to 90 s each on one H100.", "rev-vdW-DF2 single point in our DFT code (75 atoms): 21 s on 16 vCPUs (AMD EPYC).", "rev-vdW-DF2 relaxation with a search for a lower electronic state in our DFT code, 3 runs (76 atoms): 198 to 282 s each on 16 vCPUs (AMD EPYC 9755).", "r²SCAN+rVV10 spin–orbit single point in our DFT code (75 atoms): 12 s on one H100.", "r²SCAN+rVV10 spin–orbit single point with a search for a lower electronic state in our DFT code, 3 runs (76 atoms): 30 to 59 s each on one H100."]}